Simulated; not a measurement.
{"film": "amorphous In–W oxide (In:W = 5:1)", "defect": "one H in an oxygen vacancy", "method": "Plane-wave PAW DFT in our DFT code, at the one k-point (¼, ¼, ¼) and at the film's own fixed lattice. r²SCAN found the structures, with the middle of a smooth cutoff at 330 eV in the searches and then at 540 eV. HSE06, DD-PBE0 and HISS are single points at those structures, at 510 eV. DD-PBE0 has 1/ε∞ = 0.258 of exact exchange, by the film's calculated ε∞, and HISS is a double range-separated hybrid. An even number of electrons was relaxed without spin, and then tested for a lower magnetic state in r²SCAN, but in the hybrids' single points only at saddles with a narrow gap, and where W has about a fifth or more of r²SCAN's highest filled level. \"HSE06, relaxed\" is no single point, but has each structure converged again in HSE06. At each charge DFT relaxed starting structures about the site, and for a full shell that stayed there a learned potential proposed more. The lowest form at the site was taken, which needn't be the lowest in the cell. Where hops were searched, it then settled, step by step, into any lower minimum that it reaches with its electrons kept, either over less than 0.2 eV or, if that minimum is no hop away, by a way no higher than its lowest hop. Values are for the settled form unless they say otherwise. No search was made for single electrons on one or two W ions, which r²SCAN may not hold. Only forms with the H on metal were searched, and a hydroxyl beside trapped electrons may lie lower, as one did by 1.1 eV in r²SCAN in a cell of amorphous SnO₂. Further electrons count as the defect's if a metal within 4.2 Å of the H has a good share of them, so their trap may be a new bond beside it. Some starts at −1 moved metals, an O or the H by 1 to 3 Å to make room for one, and how fast such a form arises is unknown. The learned potential followed up only the first round of those starts, and only where that gave a new or lower form. A formation energy has the Fermi level at the conduction edge, counts O from ½O₂ and H from ½H₂ at rest, and has Kumagai and Oba's correction for a charge's images. A level (q/q′) is the Fermi level at which those charges tie. Levels are counted from the same method's conduction edge in the perfect cell, with its atoms at rest, so a negative one is in the gap and a positive one in the band. A hop moves an O or H by over 1.5 Å to another site, or changes what an H is bonded to. It keeps any trapped electrons at every minimum and saddle on its way, and in r²SCAN has a barrier back of at least 0.15 eV. Its barrier is r²SCAN's highest saddle over the start, with no zero-point energy or correction for images. Where it has several, those within 0.1 eV of that one were tested too, and some lower ones, as where its prefactor is large. Its rate adds the waiting time over any of them that lengthens the wait by a quarter or more in some method. An untested one may still be the slowest. A rate is along that one way, and counts no time in any minimum but the start. A hop's end may fall further. A single hop may be undone, so these aren't the activation energies of diffusion. Rates are from harmonic transition-state theory with quantum modes and no thermal expansion, times Skodje and Truhlar's tunnelling factor for a parabolic barrier. A prefactor is one saddle's rate divided by exp(−barrier/kT), so it includes the zero-point energy, which the barrier leaves out. Every method's rate has r²SCAN's prefactor, in which any other mode within 15 cm⁻¹ of zero counts as 15. A site that has no such form, as one that traps nothing, has no value. A hop is a site's lowest of its sort in r²SCAN, even where the defect would sooner ionise. A site has no value where none of that sort was converged, and may have none where its search suggests a lower one, so those that have one needn't be typical. Nor has it one in a method in which the hop is shallow, with a filled level at its start or a counted saddle over the conduction edge or within 0.3 eV of it. Two sites of a cell that give the same values, as where they lead to one form, count once. Each quantity is over the sites that have it in all the methods shown, and a method that lacks over a fifth of its sites isn't shown. Sites are grouped by the metals about the vacant site, the hydroxyl's O or the hydride, and for a level about the O that was taken out.", "film's_making": "The film is modelled by 6 cubic and periodic cells of 165 atoms, with no surface and no hydrogen of their own. They're fully oxidised (In at +3, W at +6), so no cation dopes them, and they have no carriers. A learned potential cooled each from a melt, at 30 K/ps from 1,900 to 700 K, at no pressure. Its cations began mixed at random, and cells so small can't show whether they would separate. r²SCAN relaxed the cells to zero pressure, though a cube keeps a shear stress, mostly of 1 to 2 GPa, and aged them: it put a vacancy (neutral, and +2) or a proton at each O, or a hydride beside each metal atom, relaxed, undid that and relaxed again, and kept forms that were over 0.04 eV lower with no O–O or metal–metal bond. A wider search can still find lower ones. A sputtered or ALD film isn't made so, and its structure may differ.", "known_errors": {"levels": "A random sample of defects was repeated, across some tens of amorphous oxides of In or Sn with various other cations. At the same structures, 34 r²SCAN levels differed in VASP by 0.03 eV, and 70 formation energies by 0.05 (root mean squares; 2 and 4% of the gap). From each method's conduction edge, 136 levels lay on average 0.53 eV higher in r²SCAN than in the RPA with G₀W₀'s edge, and 0.38 higher in HSE06 (20 and 14% of G₀W₀'s gap). DD-PBE0's and HISS's differed from the RPA's by 2 and 4% of it (root mean squares), though their gaps are 19 and 23% wider. None of those was a one-electron level, or that of a hydroxyl's own search. The following tests are of the same methods in amorphous In–Ga–Zn oxides, and not in this film. At 34 sites r²SCAN's search was repeated with twice the effort and another seed. Of their 60 forms, 49 kept their energy within 0.05 eV. Seven came out lower, by up to 0.4 eV (about 30% of r²SCAN's gap), and four higher, by up to 0.75. Forms in five compositions were relaxed again in cells eight times as large, in r²SCAN at the lower cutoff and with no new search. Some bare vacancies then gave their electrons to the band, and fell by 0.4 to 1.5 eV (30% of r²SCAN's gap or more), so the small cell can hold forms that a film wouldn't. They were all three neutral ones whose filled level lay within 0.3 eV of the conduction edge, three of 13 from there to 0.7, and seven of nine at +1 within 0.6, but none of 13 deeper forms. With electrons kept at the defect, 39 levels moved by 0.05 eV (root mean square; 4% of that gap), and 81 formation energies by 0.06, but 20 others, in which more than five atoms move over 0.5 Å, by 0.18 (15%). Those tests were made before starts that rearrange the film were added at −1. With about twice the starts, that form's energy then stayed within 0.05 eV at 11 of 16 sites, fell at two, by up to 0.7 eV (about half of r²SCAN's gap), and rose at three, by up to 0.5. In cells eight times as large, 20 forms with two electrons trapped beside one H were relaxed again too. Five of the nine whose filled level lay over r²SCAN's conduction edge or within 0.3 eV of it gave them to the band, but none of 11 deeper ones. With their electrons kept, their levels moved by 0.05 eV (root mean square; 3% of r²SCAN's gap).", "hops": "A random sample of defects was repeated, across some tens of amorphous oxides of In or Sn with various other cations. At the same structures, 55 r²SCAN barriers differed in VASP by 0.04 eV (root mean square; 5% of their mean). Against the RPA at the same structures, 227 barriers differed by 14% of their mean in r²SCAN, 8% in HSE06, 7% in DD-PBE0 and 18% in HISS (root mean squares). On average r²SCAN's were 7% lower, and HISS's 7% higher. The following tests are of the same methods in amorphous In–Ga–Zn oxides, and not in this film. At 34 sites r²SCAN's search was repeated with twice the effort and another seed. Of their 50 lowest barriers, 37 stayed within 0.05 eV. The rest moved by a median of 24%, and three several-fold, mostly as the defect began in another form. At the full cutoff and with opposite finite differences, 12 hops' r²SCAN prefactors moved by 0.08 of a decade (root mean square; 20%), but the harmonic approximation itself wasn't tested. Converged again in cells eight times as large, in r²SCAN at the lower cutoff, 61 barriers moved by 0.10 eV (root mean square; 12% of their mean), and most where the defect rearranges the film widely. Nine more had saddles whose filled level lay over r²SCAN's conduction edge or within 0.3 eV of it, and at least four of those ionised. Even with their electrons kept at the defect, the nine fell by 25% on average (17% in HSE06 at those structures), and two by over 75%."}, "lab_check": {"levels": "Nothing that this method gives for defects in this film has been checked against measurements. Against six measured amorphous oxides with Sn or Mg, HSE06's gaps were on average 31% too narrow, and HISS's and DD-PBE0's 12 and 15% off (root mean squares). What follows is of the same method in oxides of In, Ga and Zn alone. We found no measured thermodynamic level or formation energy of this defect in an amorphous film, so those and their trends with composition are unchecked. In crystalline ZnO, r²SCAN makes H on an O site a shallow donor, as is observed. Five of hydrogen's harmonic wavenumbers in crystalline ZnO and In₂O₃ were 5.3% from measured ones in r²SCAN (root mean square, with the stretches' anharmonicity taken out), which just misses our bar of 5%. This defect's two were 8% low and 5% high. HSE06's gap of amorphous InGaZnO₄ is 21% under measured ones, and DD-PBE0's and HISS's are 8 to 9% over.", "hops": "Nothing that this method gives for defects in this film has been checked against measurements. Against six measured amorphous oxides with Sn or Mg, HSE06's gaps were on average 31% too narrow, and HISS's and DD-PBE0's 12 and 15% off (root mean squares). What follows is of the same method in oxides of In, Ga and Zn alone. We found no measured barrier or rate that is known to be this defect's, so these values are unchecked. Models of films' anneals and transistors' drift that were built on like calculations have missed their tests against measurements."}, "density_g/cm³": 6.73, "sites": "12 in 6 cells, each chosen at random, apart from its cell's others", "of_which_are_in_a_lower_form_of_their_cell,_to_which_the_defect_led,_and_needn't_be_typical": 2, "mean_gap_eV": {"HSE06": 2.8, "HISS": 3.71, "HSE06, relaxed": 2.87}, "other_sites_by_their_stable_charge_at_the_conduction_edge,_before_any_hop": {"HSE06": {"+1": 12}, "DD-PBE0": {"+1": 7, "−1": 5}, "HSE06, relaxed": {"+1": 11}}, "the level (+1/−1) from the conduction edge, in eV": {"sites": 11, "mean": {"HSE06": 0.36, "DD-PBE0": 0.02, "HISS": 0.1}, "standard_deviation": {"HSE06": 0.15, "DD-PBE0": 0.15, "HISS": 0.15, "HSE06, relaxed": 0.15}, "least": {"HSE06": 0.14, "DD-PBE0": -0.21, "HISS": -0.15, "HSE06, relaxed": 0.1}, "most": {"HSE06": 0.61, "DD-PBE0": 0.27, "HSE06, relaxed": 0.57}, "HSE06's_mean_by_the_metals": {"In2W": "0.45 at 3 sites", "In3": "0.49 at 3 sites", "In4": "0.22 at 4 sites"}, "note": "At 3 of those 11 sites it rests on a form that is shallow in r²SCAN, with a filled level over the conduction edge or within 0.3 eV of it, and half or more of such forms ionised in a larger cell of an In–Ga–Zn oxide."}, "the level (+1/−1) from the conduction edge once each charge has made the most downhill of its lowest few hops, if any, in eV": {"sites": 12, "mean": {"HSE06": 0.51, "DD-PBE0": 0.16, "HISS": 0.21}, "standard_deviation": {"HSE06": 0.22, "DD-PBE0": 0.23, "HISS": 0.22}, "least": {"HSE06": 0.14, "DD-PBE0": -0.21, "HISS": -0.15}, "most": {"HSE06": 0.86, "DD-PBE0": 0.51, "HISS": 0.55}, "HSE06's_mean_by_the_metals": {"In2W": "0.52 at 3 sites", "In3": "0.68 at 3 sites", "In4": "0.46 at 4 sites"}, "note": "At 3 of those 12 sites it rests on a form that is shallow in r²SCAN, with a filled level over the conduction edge or within 0.3 eV of it, and half or more of such forms ionised in a larger cell of an In–Ga–Zn oxide."}, "the trapped electrons' Kohn–Sham level, where it's the highest filled one, at charge −1, from the conduction edge, in eV": {"sites": 11, "mean": {"HSE06": -1.16, "DD-PBE0": -1.89, "HISS": -1.61, "HSE06, relaxed": -1.28}, "standard_deviation": {"HSE06": 0.39, "DD-PBE0": 0.4, "HISS": 0.46, "HSE06, relaxed": 0.33}, "least": {"HSE06": -2.0, "DD-PBE0": -2.74, "HISS": -2.58, "HSE06, relaxed": -2.02}, "most": {"HSE06": -0.66, "DD-PBE0": -1.38, "HISS": -1.02, "HSE06, relaxed": -0.85}, "HSE06's_mean_by_the_metals": {"In2W": "-0.88 at 3 sites", "In3": "-1.07 at 3 sites", "In4": "-1.41 at 4 sites"}, "note": "It leaves out any site whose level is buried in the valence band in one of these methods, and so may be too shallow. At 3 of those 11 sites it rests on a form that is shallow in r²SCAN, with a filled level over the conduction edge or within 0.3 eV of it, and half or more of such forms ionised in a larger cell of an In–Ga–Zn oxide."}, "the energy of filling the same site's vacancy from H₂, from charge 0 to +1, for each H and with electrons at the conduction edge, in eV": {"sites": 7, "mean": {"DD-PBE0": 0.0, "HISS": -0.17}, "standard_deviation": {"HSE06": 1.03, "DD-PBE0": 1.04, "HISS": 1.02, "HSE06, relaxed": 1.03}, "least": {"HSE06": -2.62, "DD-PBE0": -2.29, "HISS": -2.43, "HSE06, relaxed": -2.57}, "most": {"HSE06": 0.33, "DD-PBE0": 0.66, "HISS": 0.47, "HSE06, relaxed": 0.38}}, "the energy of filling the same site's vacancy from H₂, from charge +2 to +1, for each H and with electrons at the conduction edge, in eV": {"sites": 6, "mean": {"HSE06": -0.55, "DD-PBE0": -0.92, "HISS": -1.02, "HSE06, relaxed": -0.6}, "standard_deviation": {"HSE06": 0.31, "DD-PBE0": 0.31, "HISS": 0.33, "HSE06, relaxed": 0.31}, "least": {"HSE06": -1.15, "DD-PBE0": -1.53, "HISS": -1.69, "HSE06, relaxed": -1.18}, "most": {"HSE06": -0.33, "DD-PBE0": -0.69, "HISS": -0.8, "HSE06, relaxed": -0.35}}, "the barrier of the lowest hop found at charge +1 (from H on metal to a hydroxyl), in eV": {"sites": 11, "mean": {"HSE06": 1.15, "DD-PBE0": 1.17, "HISS": 1.34, "HSE06, relaxed": 1.15}, "standard_deviation": {"HSE06": 0.28, "DD-PBE0": 0.28, "HSE06, relaxed": 0.28}, "least": {"HSE06": 0.72, "DD-PBE0": 0.73, "HISS": 0.82, "HSE06, relaxed": 0.72}, "most": {"HSE06": 1.69, "DD-PBE0": 1.7, "HISS": 1.91, "HSE06, relaxed": 1.69}, "HSE06's_mean_by_the_metals": {"In2W": "0.97 at 3 sites", "In3": "1.03 at 3 sites", "In4": "1.17 at 3 sites"}, "note": "In r²SCAN the defect would probably ionise first at 1 of them."}, "log10 of the rate per second of the lowest hop found at charge +1 (from H on metal to a hydroxyl), at 100 °C": {"sites": 11, "mean": {"HSE06": -1.5, "DD-PBE0": -1.8, "HISS": -4.0, "HSE06, relaxed": -1.5}, "standard_deviation": {"HSE06": 3.9, "DD-PBE0": 3.9, "HISS": 4.4, "HSE06, relaxed": 4.0}}, "log10 of the rate per second of the lowest hop found at charge +1 (from H on metal to a hydroxyl), at 250 °C": {"sites": 11, "mean": {"HSE06": 2.6, "DD-PBE0": 2.4, "HISS": 0.9, "HSE06, relaxed": 2.6}, "standard_deviation": {"HSE06": 2.8, "DD-PBE0": 2.8, "HISS": 3.1, "HSE06, relaxed": 2.8}}, "log10 of the rate per second of the lowest hop found at charge +1 (from H on metal to a hydroxyl), at 400 °C": {"sites": 11, "mean": {"HSE06": 5.0, "DD-PBE0": 4.8, "HISS": 3.6, "HSE06, relaxed": 5.0}, "standard_deviation": {"HSE06": 2.2, "DD-PBE0": 2.2, "HISS": 2.4, "HSE06, relaxed": 2.2}}, "the barrier of the lowest hop found at charge +1 (H moves among the metals), in eV": {"sites": 10, "mean": {"HSE06": 1.26, "DD-PBE0": 1.26, "HISS": 1.35, "HSE06, relaxed": 1.25}, "standard_deviation": {"HSE06": 0.72, "DD-PBE0": 0.73, "HISS": 0.8, "HSE06, relaxed": 0.71}, "least": {"DD-PBE0": 0.3}, "most": {"HSE06": 2.5, "DD-PBE0": 2.52, "HISS": 2.72, "HSE06, relaxed": 2.45}, "note": "In r²SCAN the defect would probably ionise first at 1 of them."}, "log10 of the rate per second of the lowest hop found at charge +1 (H moves among the metals), at 100 °C": {"sites": 10, "mean": {"HSE06": -3.5, "DD-PBE0": -3.6, "HISS": -4.9, "HSE06, relaxed": -3.4}, "standard_deviation": {"HSE06": 9.1, "DD-PBE0": 9.1, "HISS": 10.0, "HSE06, relaxed": 8.9}}, "log10 of the rate per second of the lowest hop found at charge +1 (H moves among the metals), at 250 °C": {"sites": 10, "mean": {"HSE06": 1.4, "DD-PBE0": 1.3, "HISS": 0.4, "HSE06, relaxed": 1.4}, "standard_deviation": {"HSE06": 6.3, "DD-PBE0": 6.4, "HISS": 7.0, "HSE06, relaxed": 6.2}}, "log10 of the rate per second of the lowest hop found at charge +1 (H moves among the metals), at 400 °C": {"sites": 10, "mean": {"HSE06": 4.1, "DD-PBE0": 4.0, "HISS": 3.3, "HSE06, relaxed": 4.1}, "standard_deviation": {"HSE06": 4.8, "DD-PBE0": 4.9, "HISS": 5.3, "HSE06, relaxed": 4.8}}}